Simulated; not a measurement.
{"property": "binding of a point defect to a dislocation", "host": "GaAs", "host_structure": "zinc-blende", "dislocation": "Lomer edge dislocation", "burgers_vector": "1/2⟨110⟩, 4.01 Å long", "line": "⟨110⟩", "glide_plane": "{001}", "core": "As core", "form": "5/7 ring (rings as seen along the line)", "defect": "Fe in place of Ga", "series": ["Substitutes for Ga, and its vacancy, at the Lomer edge dislocation (As core) in GaAs, by defect", "Fe in place of Ga at the dislocations of GaAs, by dislocation"], "definition": "The defect's energy in the perfect crystal less that at its best place found at the core, each over the same cell without it, so that a positive value means attraction. The defect is defined by the atoms added and removed, and may take any shape. The main value has the Fermi level 47% of the way up each method's own gap, which is about as near to the middle as the clean cores stay neutral in HSE06, and on each side the charge that HSE06 makes stable there, among those found. The cores' own bands keep their filling.", "cell": "A periodic cell of 560 atoms, 16.0 Å long along the line, has two straight dislocations of opposite sign. Each lies 20 Å from the nearest other, and the cell was strained to cancel its mean stress, except along the line. The two cores are chemically unlike, and can carry opposite charges, which shifts each one's electrostatic potential. One dislocation takes the defect.", "method": "Plane-wave PAW DFT in our DFT code, at 0 K, with no vibrations or spin–orbit coupling. Every run has a cutoff of 330 eV (the middle of its fade, and below the program's default for many elements), with our DFT code's larger frozen core for As, and Gaussian smearing of 0.01 eV. r²SCAN relaxed the structures, at its own lattice. The values in HSE06 and a dielectric-dependent r²SCAN hybrid (8.6% exact exchange, which is 1/ε∞ in r²SCAN) are single points on those. Each supercell's energy follows our DFT code's search for lower electronic states, magnetic ones included. The reference is a perfect supercell of 576 atoms with the same length along the line. Forces are under 0.02 eV/Å, at the k-point (¼, ¼, ¼). Charged cells have Kumagai and Oba's correction, with r²SCAN's static permittivity (a mean of 13.7), and the two cells are aligned by the potential at the atoms farthest from the cores. A charge counts only where our own test finds its carriers bound to the defect, and not spread through the cell or along a core. A carrier that only a hybrid's own relaxation would trap is missed.", "search": "At the core the learned potential PET-OMat made 56 relaxations, from unlike sites and from random leaps. At each charge of the main search another learned potential relaxed 36 starts. DFT relaxed 14 structures: the lowest of those and some sites picked for their strain or bonding, and at other charges its own lowest and some with a bond opened. The perfect crystal was searched likewise, with 4 in DFT.", "known_errors": "This kind of calculation missed its small check against measurements. In Si, r²SCAN binds neutral O 44% and neutral B 90% more strongly than measured, and neutral Au 53% more weakly, though measurements average over sites. A weaker check of sites, mostly against images of nitride alloys, passed with 9 of 10: in eight cases in GaN, AlN and diamond (four from one experiment) r²SCAN puts the solute on the observed side of the core, as its size alone would, and in GaN it picks the dislocation that gathers more Al, but not the one that gathers more Mg. Binding energies in other hosts, and the charge levels, are unchecked. In 15 repeats, a cell with 1.8 times the atoms changed r²SCAN's binding by 0.025 eV (3%) on average, and by up to 0.08 eV (20%) for a charged dopant in GaAs. In 5, a longer line changed it by 0.016 eV (1%) on average. In 29 random cases, two searches from different seeds, one twice as wide and neither with exchanges of atoms, gave main values within 0.05 eV in 25. For a vacancy and an interstitial in SiC they differed by 0.6 and 0.7 eV (19 and 66%). In 6 cases the energy at some charge differed by over 0.1 eV, so the other charges and the levels are less sure. On 67 bindings in 14 semiconductors, r²SCAN in VASP differed by 0.024 eV (2%) on average, and at most by 0.18 eV (43%), for Cu in InP. That leaves out five in which VASP ended in another spin state, and those in which it gave no value. In 58 tests of r²SCAN, PBEsol and RPBE on small cells, these settings gave forces within 0.5% of those at 600 eV with the default cores.", "doubts": ["A charged defect's binding here includes the electrostatic potential of a charged line, which depends on the distance to the other core, and in a real crystal on its screening.", "Some of these results are doubtful; see the notes after them."], "charge": {"at_the_core": -1, "in_the_perfect_crystal": -1}, "binding_energy_eV": {"r²SCAN": 0.77, "HSE06": 0.92, "dielectric-dependent r²SCAN hybrid": 0.87}, "agreement": "All find attraction. They span 0.15 eV, or 18% of their mean size.", "by_charge": {"+1": {"r²SCAN at the core": "leaves holes in a band", "r²SCAN in the perfect crystal": "leaves holes in a band"}, "0": {"r²SCAN at the core": "4 As at 2.39–2.47 Å, 5.0 μB, and metastable, as freeing carriers to a band gains 0.12 eV", "r²SCAN in the perfect crystal": "4 As at 2.43 Å, 5.0 μB"}, "−1": {"r²SCAN at the core": "4 As at 2.50–2.61 Å, 4.0 μB", "r²SCAN in the perfect crystal": "4 As at 2.42 Å, 4.0 μB", "binding_eV": {"r²SCAN": 0.77, "HSE06": 0.92}}, "−2": {"r²SCAN at the core": "4 As at 2.43–2.58 Å, 3.0 μB, but not stable while the clean core is neutral, so the core itself may hold these carriers", "r²SCAN in the perfect crystal": "4 As at 2.37 Å, 3.0 μB, and metastable, as freeing carriers to a band gains 0.41 eV"}}, "charge_levels": {"about": "Transitions between the charges that count, in eV above the perfect crystal's valence edge, so with no shallow, hydrogen-like ones. HSE06 has only the charges that r²SCAN makes stable in or near its gap, at the core or in the crystal. The core's are given only within the window in which the clean core stays neutral, as judged by the clean array's bands and by opening a bond to trap two carriers.", "r²SCAN": {"crystal's_gap": 0.96, "in_the_perfect_crystal": {"0/−1": 0.48}, "window": [0.24, 0.37], "at_the_core": "none found", "binding_eV_with_the_Fermi_level_at_the_window's_ends": [0.53, 0.66]}, "HSE06": {"crystal's_gap": 1.36, "in_the_perfect_crystal": {"0/−1": 0.36}, "window": [0.28, 0.69], "at_the_core": "none found", "binding_eV_with_the_Fermi_level_at_the_window's_ends": [0.84, 0.92]}}, "by_place": {"about": "r²SCAN's binding at each unlike place that it relaxed, with the charge 0 there and in the perfect crystal. It leaves out 3 where the defect didn't hold that charge or the other dislocation changed, which may be lower. ", "columns": ["x from the core's middle (Å)", "y", "the clean site's volume (% over the crystal's)", "nearest atoms", "binding (eV)"], "rows": [[-5.5, 2.2, 0.1, "4 As at 2.39–2.47 Å", 0.17], [0.0, 5.6, -8.6, "4 As at 2.35 Å", 0.06], [9.8, 8.0, 0.0, "4 As at 2.41–2.44 Å", 0.03, "between the dislocations"]]}, "structures_in_r²SCAN": {"about": "Of the main states. Atoms are given in Å from the guest, with z along the line, and at the core y normal to {001}. The crystal's nearest neighbours are 2.45 Å apart. A Löwdin charge depends on its basis, and suits only a comparison of the two places.", "clean_core": {"period_ang": 4.01, "in_8.02_ang_of_line": {"rings_of_3_4_5_or_7_atoms": {"5": 4, "7": 4}, "atoms_without_their_four_usual_neighbours": {"As bonded to 1 As and 3 Ga": 4}}, "shortest_and_longest_bonds_ang": {"Ga–As": [2.36, 2.66], "As–As": [2.49, 2.49]}, "least_and_greatest_bond_angle_deg": [93, 127]}, "at_the_core": {"ang_from_the_core's_middle": 3.2, "side": "away from the extra half-plane (stretched)", "clean_site's_Voronoi_volume_percent_over_the_crystal's": 18.9, "clean_site's_neighbours": {"As": 4}, "electron's_potential_energy_at_the_clean_site_over_the_far_atoms'_eV": -0.63, "nearest_atoms": "4 As at 2.50–2.61 Å", "ang_off_its_site": 0.11, "host_atoms_that_moved_over_0.3_bonds": 0, "Lowdin_charge_e": 0.99, "moment_added_to_the_cell_muB": 4.0, "guest's_Hirshfeld_moment_muB": 3.48, "charge_correction_eV": 0.04, "atoms": ["Fe 0.00 0.00 0.00", "As 0.00 -1.59 1.93", "As 0.00 -1.59 -1.93", "As 2.30 1.23 0.00", "As -2.31 1.23 0.00", "Ga 0.00 -0.15 3.96", "Ga 0.00 -0.15 -3.96", "Ga 2.01 -3.11 2.00", "Ga -2.02 -3.11 2.00", "Ga 2.01 -3.11 -2.01", "Ga -2.02 -3.11 -2.01", "Ga 2.73 2.62 1.97", "Ga 2.73 2.62 -1.98", "Ga -2.74 2.62 1.97", "Ga -2.74 2.62 -1.98", "Ga 4.29 -0.24 -0.01", "Ga -4.30 -0.24 0.00"]}, "in_the_perfect_crystal": {"nearest_atoms": "4 As at 2.42 Å", "ang_off_its_site": 0.0, "host_atoms_that_moved_over_0.3_bonds": 0, "Lowdin_charge_e": 0.96, "moment_added_to_the_cell_muB": 4.0, "guest's_Hirshfeld_moment_muB": 3.33, "charge_correction_eV": 0.05, "atoms": ["Fe 0.00 0.00 0.00", "As 1.15 -0.81 1.97", "As -0.01 2.42 0.00", "As -2.29 -0.80 0.00", "As 1.15 -0.81 -1.97", "Ga 0.02 -0.02 3.98", "Ga -2.32 -3.24 0.00", "Ga 2.28 3.26 0.00", "Ga 0.03 -0.02 -3.98", "Ga -3.47 -0.02 1.97", "Ga -1.14 3.28 1.97", "Ga -3.47 -0.02 -1.98", "Ga -1.14 3.28 -1.98", "Ga 3.45 -0.02 2.01", "Ga 1.17 -3.25 2.01", "Ga 3.45 -0.02 -2.02", "Ga 1.17 -3.24 -2.02"]}}, "notes_on_the_results": {"doubts": ["In r²SCAN the clean cell would itself take up charge at that Fermi level, so the neutral line isn't the true reference there.", "So whatever happens over about 5 Å from a core may owe more to the cell than to a lone dislocation."]}, "run_times": ["r²SCAN relaxation of the host alone in the dipole's cell, with a search for lower electronic states, in our DFT code (560 atoms): 49 s on one H200.", "a search of a defect's sites and shapes, with the learned potential PET-OMat, 2 runs (560 to 576 atoms): 202 to 248 s each on 16 vCPUs (AMD EPYC).", "r²SCAN relaxation of the defect in the dipole's cell, with a search for lower electronic states, in our DFT code, 14 runs (560 atoms): 109 to 254 s each on one H100.", "relaxations with a learned potential, and not DFT, 8 runs (560 to 576 atoms): 3 to 8 s each on one shared H100.", "HSE06 single point of the defect in the dipole's cell, with a search for lower electronic states, in our DFT code, 4 runs (560 atoms): 433 to 898 s each on one H100.", "HSE06 single point of the host alone in the dipole's cell, with a search for lower electronic states, in our DFT code (560 atoms): 83 s on one H200.", "r²SCAN relaxation of carriers that the clean core traps, in the dipole's cell, with a search for lower electronic states, in our DFT code (560 atoms): 52 s on one H100.", "r²SCAN relaxation of carriers that the clean core traps, in the dipole's cell, with a search for lower electronic states, in our DFT code (560 atoms): 59 s on one H200.", "dielectric-dependent r²SCAN hybrid single point of the defect in the dipole's cell, with a search for lower electronic states, in our DFT code (560 atoms): 610 s on one H100.", "dielectric-dependent r²SCAN hybrid single point of the host alone in the dipole's cell, with a search for lower electronic states, in our DFT code (560 atoms): 116 s on one H200.", "r²SCAN relaxation of the host alone in the perfect supercell, with a search for lower electronic states, in our DFT code (576 atoms): 41 s on one H100.", "r²SCAN relaxation of the defect in the perfect supercell, with a search for lower electronic states, in our DFT code, 3 runs (576 atoms): 116 to 162 s each on one H200.", "r²SCAN relaxation of the defect in the perfect supercell, with a search for lower electronic states, in our DFT code (576 atoms): 129 s on one H100.", "HSE06 single point of the defect in the perfect supercell, with a search for lower electronic states, in our DFT code, 2 runs (576 atoms): 608 to 630 s each on one H200.", "HSE06 single point of the host alone in the perfect supercell, with a search for lower electronic states, in our DFT code (576 atoms): 87 s on one H200.", "dielectric-dependent r²SCAN hybrid single point of the defect in the perfect supercell, with a search for lower electronic states, in our DFT code (576 atoms): 501 s on one H200.", "dielectric-dependent r²SCAN hybrid single point of the host alone in the perfect supercell, with a search for lower electronic states, in our DFT code (576 atoms): 114 s on one H200."]}